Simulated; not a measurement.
{"formula": "NbPd9Sn2", "space_group": "P4/mmm", "property": "Mössbauer parameters", "of": {"nucleus": "119Sn"}, "method": {"name": "r²SCAN", "program": "dft", "known_error": "In our tests its isomer shifts missed 27 measured ones by 0.12 mm/s on average, and its splittings were typically a quarter off, and too large for tin(II)."}, "notes": ["The parameters are for atoms at rest. Velocities are for the γ ray of 23.87 keV. The splitting has the sign of eQVzz, for the excited level's tabulated quadrupole moment Q of −132 mb (Stone, IAEA, INDC(NDS)-0833, 2021).", "The isomer shift is against CaSnO₃ or SnO₂, from the density at the nucleus by a straight line that is fitted to the measured shifts of 27 sites. How well it ranks similar crystals hasn't been tested.", "Spin–orbit coupling is left out, which can move the gradients at and beside Sn. In our tests it moved some heavy elements' by next to nothing, and Bi's in Bi₂Se₃ by over half."], "caution": "Some of these results are doubtful; see the notes after them.", "values": {"sites": {"Sn": {"isomer_shift_mm_per_s": 1.65, "quadrupole_splitting_mm_per_s": -0.02}}}, "structure": {"cell": {"a": 3.975, "c": 11.977}, "sites": [["Nb", "1a", 0, 0, 0], ["Pd", "1c", 0.5, 0.5, 0], ["Pd", "2e", 0, 0.5, 0.5], ["Pd", "2h", 0.5, 0.5, 0.3291], ["Pd", "4i", 0, 0.5, 0.1586], ["Sn", "2g", 0, 0, 0.335]], "relaxed_in": "r²SCAN", "starting_structure": "a calculated one from the Alexandria database"}, "ground_state": {"method": "r²SCAN", "program": "dft", "energy_above_hull_meV_per_atom": 7, "magnetic_order": "none"}, "notes_on_the_results": {"notes": ["At Sn, a coarser mesh of k-points changes the quadrupole splitting by 0.01 mm/s.", "So its gradient, in 10²¹ V/m², isn't given as a value: Vzz = +0.29 along c and η = 0.", "By Löwdin's projections, Sn's valence shell holds 1.41 s and 2.58 p electrons, of which the p orbital along the axis of Vzz holds 0.87 electrons, and the two across it 0.85 each on average. These counts move charge from anions to cations, so they compare only between sites with like neighbours, and to about 0.03 electron. In our tests an imbalance of under 0.2 electron followed the gradient poorly. In a few test crystals an s electron was worth about +3.6 mm/s of shift, and a p electron −0.4."]}, "run_times": {"this_property": ["r²SCAN single point with electric field gradients (12 atoms, 972 k-points): 17 s on 16 vCPUs (AMD EPYC).", "r²SCAN single point with electric field gradients (12 atoms, 486 k-points): 31 s on 4 vCPUs (AMD EPYC).", "r²SCAN single point (12 atoms, 486 k-points): 45 s on 4 vCPUs (AMD EPYC).", "Together these used 9.6 vCPU-minutes."]}}